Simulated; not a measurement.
{"property": "hyperfine couplings of a paramagnetic defect, as ESR and ENDOR would see them", "host": "β-Ga₂O₃", "formula": "Ga2O3", "defect": "Ca on a site of Ga next to a vacancy of O", "symbol": "Ca_Ga–v_O", "charge": 2, "spin_S": "1/2", "lies_on": "site 1 of Ga's 2 kinds (4 O at a mean 1.84 Å in the crystal) and site 1 of O's 3 kinds (3 Ga at a mean 1.91 Å in the crystal)", "method": "Every coupling is calculated by DFT, and not measured, in the plane-wave PAW program VASP 6.6.1 (a patched build), with the tensors as in Szász, Hornos, Marsman and Gali (Phys. Rev. B 88, 075202). Each is under its method's name: the screened hybrid HSE06; DD-PBE0, an unscreened hybrid with a share of 1/ε∞ = 0.265 of exact exchange (with ε∞ from r²SCAN in our DFT code); the meta-GGA r²SCAN; or the GGA PBEsol. With less exact exchange a trapped carrier tends to spread further. The cell has 170 sites, on r²SCAN's lattice from our DFT code, with the Γ point alone, a cutoff of 405 eV and the PAW files Ca_sv_GW, Ga_d_GW and O. The starting structure and the spin came from an earlier search over sites, shapes and spins, in r²SCAN and HSE06 in our DFT code. HSE06 relaxed it at that spin, aiming at forces under 0.05 eV/Å. Each method was then made self-consistent at that one structure and spin, from HSE06's orbitals. The contact term includes VASP's perturbative term for the core's polarisation at O, which VASP finds with a GGA's potential in every method. It leaves out the frozen core's polarisation at Ca and Ga. The calculation is scalar-relativistic, with no spin–orbit coupling, and so has no g shift and no orbital term. It has no vibrations either. Nuclear spins, moments and abundances are from EasySpin's table, after Stone (IAEA INDC(NDS)-0658 and 0650).", "lab_check": "For nuclei other than transition-metal guests' own, the method passed its check against 73 measured couplings of 45 centres: HSE06's median error in a coupling's size was 7%, with 65 within 30%. DD-PBE0's was 7%, r²SCAN's 10% and PBEsol's 19%. HSE06's median error in 16 measured quadrupole couplings' sizes was 8%, and 58 of 71 centres had the point group of their source's model. Signs weren't checked, and many of the measured values were read from abstracts or from others' tables. Another 8 measured centres have no finished calculation.", "known_error": "In tests in HSE06 on a few centres, the largest coupling of the atom with the most spin changed by up to 7% in a cell twice as large (5 centres, in SiC, AlN, Si₃N₄ and HfO₂), by up to 3% with a higher cutoff and finer grids (9 centres), and by under 1% when relaxed further (10). In the first two of those tests, weaker couplings changed by up to 11% and 6%. All of those were at the Γ point. For five more centres in smaller cells of InGaZnO₄, In₂O₃ and ZnO, three of them at a mean-value point, the higher cutoff and finer grids changed none by over 4%. In narrower gaps the spin reaches further, and the errors are larger: for Se⁺ in Si, in PBEsol, 512 sites on a mesh changed the nearest Si's coupling by about 20%, and a weaker one by over a factor of two. Each PAW file was tested on a few small radicals or free ions, against all-electron X2C in PySCF in the same functional, with the coupling's operator by our own code. Each isotope below has VASP's error in a for the worst test with s-like spin, and for the worst with pure p or d spin, whose a comes from polarisation alone, where there was such a test. Those errors are percentages of the all-electron HSE06 value, and a positive one lies on the side away from zero. With p or d spin, much of r²SCAN's and PBEsol's difference from HSE06 in a is this error in the core's treatment, so b and the atoms' spins compare the functionals more fairly. The field gradients weren't tested in that way. Quadrupole couplings of B, Zn, Ga, Ge and In may be somewhat off. Searching 61 defects again, with three times the random moves, found a lower state at 7 of their 183 stable charges (4%).", "definitions": "Couplings are for H = S·A·I, with the state's whole spin S, and include the sign of the isotope's magnetic moment. The isotropic part a is the contact term. The axial part b is half of the dipolar principal value of largest size, so an axial tensor has a + 2b along its axis and a − b across it. At g = 2, 28.0 MHz splits a line by 1 mT. Vzz is the electric field gradient's principal value of largest size, and η is |Vxx − Vyy|/|Vzz|. In the methods other than HSE06, b and Vzz are from the principal values whose axes lie nearest to HSE06's. An atom's spin is the net spin, in electrons, of all the space that is nearer to it than to any other atom, so a vacancy's is shared among its neighbours. The parts by angular momentum are those within its PAW sphere, which misses much of a diffuse orbital and can take in some of a neighbour's. Places are in Å from the defect's middle. They and the axes are in the Cartesian frame of the primitive cell below. A small v is a vacancy.", "structure_in_HSE06": {"in_words": "One Ca lies 0.66 Å from a 4-fold site of Ga, with 5 O at 2.10 to 2.71 Å. A 3-fold site of O is empty, 1.38 Å from the Ca.", "atoms_as_element_x_y_z_spin": ["Ca -0.03 -0.04 0.69 0.00", "O -0.96 0.06 2.57 0.00", "O 1.48 -1.47 1.31 0.00", "Ga 0.46 1.76 -2.13 0.00", "Ga 0.48 -1.71 -2.13 0.00", "O 1.45 1.61 1.43 0.83", "O 0.60 0.03 -3.17 0.00", "O -2.22 -1.39 0.54 0.00", "O -1.43 1.46 -2.41 0.00", "O 2.17 1.51 -1.37 0.03", "O -2.25 1.50 0.56 0.00", "O -1.42 -1.42 -2.45 0.00"]}, "spin_on_all_atoms_by_element": {"HSE06": {"Ca": 0.0, "Ga": -0.02, "O": 1.02}, "DD-PBE0": {"Ca": 0.0, "Ga": -0.02, "O": 1.02}, "r²SCAN": {"Ca": 0.0, "Ga": -0.02, "O": 1.03}, "PBEsol": {"Ca": 0.0, "Ga": -0.02, "O": 1.02}}, "isotopes": {"⁴³Ca": {"I": "7/2", "γ/2π_MHz/T": -2.869, "Q_barn": -0.0408, "natural_abundance_percent": 0.135, "tests_on_radicals": {"with s-like spin": {"all_electron_a_in_HSE06_MHz": -299, "VASP's_error_percent": {"HSE06": 2, "r²SCAN": 3, "PBEsol": 3}}, "VASP's_error_in_b_in_HSE06_percent": -3}}, "¹⁷O": {"I": "5/2", "γ/2π_MHz/T": -5.774, "Q_barn": -0.0256, "natural_abundance_percent": 0.038, "tests_on_radicals": {"with s-like spin": {"all_electron_a_in_HSE06_MHz": -275, "VASP's_error_percent": {"HSE06": 3, "r²SCAN": 15, "PBEsol": 6}}, "with pure p spin": {"all_electron_a_in_HSE06_MHz": -58.8, "VASP's_error_percent": {"HSE06": 5, "r²SCAN": 69, "PBEsol": 19}}, "VASP's_error_in_b_in_HSE06_percent": 2}}, "⁶⁹Ga": {"I": "3/2", "γ/2π_MHz/T": 10.248, "Q_barn": 0.171, "natural_abundance_percent": 60.108, "tests_on_radicals": {"with s-like spin": {"all_electron_a_in_HSE06_MHz": 1783, "VASP's_error_percent": {"HSE06": -1, "r²SCAN": -3, "PBEsol": 0}}, "with pure p spin": {"all_electron_a_in_HSE06_MHz": -310, "VASP's_error_percent": {"HSE06": 22, "r²SCAN": 31, "PBEsol": 5}}, "VASP's_error_in_b_in_HSE06_percent": -2}}}, "about_the_shells": "No symmetry was imposed on the runs. The approximate point group has those of the crystal's operations that keep the nearby atoms within 0.07 Å (0.2 Å in a flexible network, if its bonds match), and the main spins and their couplings within 15%, in HSE06 or on a mesh if one was run. Spins and tensors are averaged over it, since the supercell and its k-point often have less symmetry than the defect. Where they split like nuclei by more than that, the group found is too low. A shell is the nuclei of one element that lie about as far from the defect's middle and whose principal values match within about 5% of the largest, by symmetry or by chance. Its values are their mean, and its place, neighbours and axis are those of one of them. Only the defect's own atoms, those with the most spin and the most strongly coupled are given, and none that lies nearly as close to the defect's image in the next cell. The values are for one frozen structure, whose spin can be gathered on fewer atoms than ESR finds. A real centre that hops or tunnels between like distortions shows their average, and one on another of the host's sites may differ.", "approximate_point_group": "C1", "shells": [{"nucleus": "⁴³Ca", "count": 1, "role": "the defect's own", "place_Å": "-0.03 -0.04 0.69", "from_the_nearest_atom_with_the_most_spin_Å": 2.34, "neighbours": "5 O at 2.10 to 2.71 Å", "spin_on_each_atom": {"HSE06": -0.004, "DD-PBE0": -0.004, "r²SCAN": -0.004, "PBEsol": -0.003}, "spin_in_its_sphere_in_HSE06": {"s": -0.001, "d": -0.002}, "isotropic_a_MHz": {"HSE06": 3.07, "DD-PBE0": 3.12, "r²SCAN": 3.28, "PBEsol": 2.36}, "axial_b_MHz": {"HSE06": -0.16, "DD-PBE0": -0.15, "r²SCAN": -0.14, "PBEsol": -0.14}, "principal_values_in_HSE06_MHz": [3.26, 3.2, 2.76], "axis_of_b_in_HSE06": "0.69 0.68 0.25", "quadrupole_coupling_eQVzz/h_MHz": {"HSE06": 3.68, "DD-PBE0": 3.69, "r²SCAN": 3.59, "PBEsol": 3.34}, "η_in_HSE06": 0.12}, {"nucleus": "¹⁷O", "count": 1, "role": "the one with the most spin in HSE06", "place_Å": "1.45 1.61 1.43", "neighbours": "2 Ga at 1.90 to 2.06 Å and 1 Ca at 2.34 Å", "spin_on_each_atom": {"HSE06": 0.829, "DD-PBE0": 0.841, "r²SCAN": 0.737, "PBEsol": 0.59}, "spin_in_its_sphere_in_HSE06": {"s": 0.013, "p": 0.673}, "isotropic_a_MHz": {"HSE06": -57.7, "DD-PBE0": -59.1, "r²SCAN": -98.1, "PBEsol": -28.2}, "core's_part_of_a_in_HSE06_MHz": 107, "axial_b_MHz": {"HSE06": -125, "DD-PBE0": -127, "r²SCAN": -113, "PBEsol": -88.5}, "principal_values_in_HSE06_MHz": [-309, 68.9, 66.5], "axis_of_b_in_HSE06": "-0.30 -0.06 0.95", "quadrupole_coupling_eQVzz/h_MHz": {"HSE06": -12.5, "DD-PBE0": -12.8, "r²SCAN": -10.6, "PBEsol": -7.07}, "η_in_HSE06": 0.46}, {"nucleus": "⁶⁹Ga", "count": 1, "place_Å": "0.43 3.18 1.08", "from_the_nearest_atom_with_the_most_spin_Å": 1.9, "neighbours": "4 O at 1.81 to 1.90 Å", "spin_on_each_atom": {"HSE06": -0.007, "DD-PBE0": -0.007, "r²SCAN": -0.007, "PBEsol": -0.004}, "spin_in_its_sphere_in_HSE06": {"s": -0.004, "p": -0.01, "d": 0.004}, "isotropic_a_MHz": {"HSE06": -73.0, "DD-PBE0": -72.6, "r²SCAN": -73.4, "PBEsol": -62.6}, "axial_b_MHz": {"HSE06": -1.22, "DD-PBE0": -1.24, "r²SCAN": -1.42, "PBEsol": -1.29}, "principal_values_in_HSE06_MHz": [-75.4, -72.7, -70.8], "axis_of_b_in_HSE06": "-0.14 0.99 -0.07", "quadrupole_coupling_eQVzz/h_MHz": {"HSE06": 31.3, "DD-PBE0": 31.7, "r²SCAN": 28.2, "PBEsol": 25.0}, "η_in_HSE06": 0.38}, {"nucleus": "¹⁷O", "count": 1, "place_Å": "0.94 1.58 3.96", "from_the_nearest_atom_with_the_most_spin_Å": 2.58, "neighbours": "3 Ga at 1.85 to 1.99 Å", "spin_on_each_atom": {"HSE06": 0.114, "DD-PBE0": 0.107, "r²SCAN": 0.153, "PBEsol": 0.179}, "spin_in_its_sphere_in_HSE06": {"s": 0.004, "p": 0.102}, "isotropic_a_MHz": {"HSE06": -26.0, "DD-PBE0": -25.9, "r²SCAN": -32.4, "PBEsol": -18.5}, "core's_part_of_a_in_HSE06_MHz": 17.0, "axial_b_MHz": {"HSE06": -20.0, "DD-PBE0": -19.0, "r²SCAN": -25.7, "PBEsol": -28.6}, "principal_values_in_HSE06_MHz": [-66.0, -5.95, -5.88], "axis_of_b_in_HSE06": "-0.22 -0.02 0.98", "quadrupole_coupling_eQVzz/h_MHz": {"HSE06": 3.62, "DD-PBE0": 3.74, "r²SCAN": 2.78, "PBEsol": 2.49}, "η_in_HSE06": 0.1}, {"nucleus": "⁶⁹Ga", "count": 1, "place_Å": "3.48 1.55 1.73", "from_the_nearest_atom_with_the_most_spin_Å": 2.06, "neighbours": "6 O at 1.92 to 2.08 Å", "spin_on_each_atom": {"HSE06": -0.006, "DD-PBE0": -0.006, "r²SCAN": -0.007, "PBEsol": -0.005}, "spin_in_its_sphere_in_HSE06": {"s": -0.003, "p": -0.006}, "isotropic_a_MHz": {"HSE06": -47.9, "DD-PBE0": -47.3, "r²SCAN": -49.5, "PBEsol": -47.6}, "axial_b_MHz": {"HSE06": -0.26, "DD-PBE0": -0.27, "r²SCAN": -0.51, "PBEsol": -0.4}, "principal_values_in_HSE06_MHz": [-48.5, -47.9, -47.5], "axis_of_b_in_HSE06": "0.94 -0.33 -0.09", "quadrupole_coupling_eQVzz/h_MHz": {"HSE06": -13.0, "DD-PBE0": -13.2, "r²SCAN": -11.6, "PBEsol": -10.3}, "η_in_HSE06": 0.9}, {"nucleus": "⁶⁹Ga", "count": 1, "place_Å": "1.91 3.09 4.41", "from_the_nearest_atom_with_the_most_spin_Å": 3.36, "neighbours": "4 O at 1.83 to 1.86 Å", "spin_on_each_atom": {"HSE06": -0.002, "DD-PBE0": -0.002, "r²SCAN": -0.002, "PBEsol": -0.001}, "spin_in_its_sphere_in_HSE06": {"s": -0.001, "p": -0.001, "d": 0.001}, "isotropic_a_MHz": {"HSE06": -14.4, "DD-PBE0": -13.6, "r²SCAN": -21.0, "PBEsol": -20.8}, "axial_b_MHz": {"HSE06": 0.51, "DD-PBE0": 0.5, "r²SCAN": 0.65, "PBEsol": 0.73}, "principal_values_in_HSE06_MHz": [-15.0, -14.7, -13.3], "axis_of_b_in_HSE06": "-0.05 0.30 0.95", "quadrupole_coupling_eQVzz/h_MHz": {"HSE06": 16.0, "DD-PBE0": 16.0, "r²SCAN": 15.8, "PBEsol": 15.9}, "η_in_HSE06": 0.73}, {"nucleus": "⁶⁹Ga", "count": 1, "place_Å": "1.88 0.02 4.33", "from_the_nearest_atom_with_the_most_spin_Å": 3.33, "neighbours": "4 O at 1.82 to 1.85 Å", "spin_on_each_atom": {"HSE06": -0.002, "DD-PBE0": -0.002, "r²SCAN": -0.002, "PBEsol": -0.001}, "spin_in_its_sphere_in_HSE06": {"s": -0.001, "p": -0.001}, "isotropic_a_MHz": {"HSE06": -14.0, "DD-PBE0": -13.2, "r²SCAN": -20.5, "PBEsol": -21.6}, "axial_b_MHz": {"HSE06": 0.47, "DD-PBE0": 0.46, "r²SCAN": 0.6, "PBEsol": 0.69}, "principal_values_in_HSE06_MHz": [-14.5, -14.4, -13.1], "axis_of_b_in_HSE06": "-0.10 -0.33 0.94", "quadrupole_coupling_eQVzz/h_MHz": {"HSE06": 17.2, "DD-PBE0": 17.1, "r²SCAN": 17.0, "PBEsol": 17.3}, "η_in_HSE06": 0.55}, {"nucleus": "¹⁷O", "count": 1, "place_Å": "2.17 1.51 -1.37", "from_the_nearest_atom_with_the_most_spin_Å": 2.89, "neighbours": "3 Ga at 1.86 to 1.90 Å", "spin_on_each_atom": {"HSE06": 0.026, "DD-PBE0": 0.025, "r²SCAN": 0.035, "PBEsol": 0.042}, "spin_in_its_sphere_in_HSE06": {"s": 0.001, "p": 0.024}, "isotropic_a_MHz": {"HSE06": -3.52, "DD-PBE0": -3.67, "r²SCAN": -4.69, "PBEsol": -1.3}, "core's_part_of_a_in_HSE06_MHz": 4.16, "axial_b_MHz": {"HSE06": -5.13, "DD-PBE0": -4.98, "r²SCAN": -6.55, "PBEsol": -7.09}, "principal_values_in_HSE06_MHz": [-13.8, 1.64, 1.58], "axis_of_b_in_HSE06": "-0.30 -0.02 0.95", "quadrupole_coupling_eQVzz/h_MHz": {"HSE06": 5.88, "DD-PBE0": 5.88, "r²SCAN": 5.63, "PBEsol": 5.68}, "η_in_HSE06": 0.35}], "agreement_between_methods": {"about": "Each is against HSE06. The overlap is 1 − Σ|s − s′|/Σ(|s| + |s′|) over all atoms, and is 1 where their spins are the same. The counts and the mean are over the shells above that have a principal value of 5 MHz or more in HSE06, and the mean is of the changes' sizes, in the principal value whose axis lies nearest to that of HSE06's largest. DD-PBE0 has nearly HSE06's share of exact exchange in this host, so their agreement is little test.", "DD-PBE0": {"overlap_of_the_atoms'_spins": 0.99, "shells_with_the_same_sign_of_a": "7 of 7", "same_strongest_shell": true, "mean_change_in_the_largest_principal_value_percent": 3}, "r²SCAN": {"overlap_of_the_atoms'_spins": 0.91, "shells_with_the_same_sign_of_a": "7 of 7", "same_strongest_shell": true, "mean_change_in_the_largest_principal_value_percent": 23}, "PBEsol": {"overlap_of_the_atoms'_spins": 0.77, "shells_with_the_same_sign_of_a": "7 of 7", "same_strongest_shell": true, "mean_change_in_the_largest_principal_value_percent": 26}}, "host_crystal": {"space_group": "C2/m", "primitive_cell_Å": ["0.0000 3.0398 0.0000", "-1.3888 0.0000 5.6410", "6.1283 -1.5199 0.0022"], "supercell_matrix": [[-2, -2, -1], [-4, 1, 0], [1, -1, -2]], "nearest_image_Å": 12.6}, "run_times": ["a rough start in PBEsol or PBEsol+U, an HSE06 relaxation, and the couplings in HSE06 and then in the three other methods, in VASP (169 atoms): 8,788 s on 32 vCPUs (AMD EPYC)."]}